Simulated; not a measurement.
{"formula": "Pb2Mn3O8", "space_group": "C2/m", "property": "orbital make-up of the electronic states", "method": {"name": "r²SCAN+U+rVV10 (U = 1.7 eV on Mn), with Löwdin's projections of the states", "program": "our DFT code", "known_error": "In our tests on eleven compounds of Cr to Ni, VASP's U, which acts on other orbitals than our DFT code's, gave the d states 1 to 9 points more of the valence edge, in one made the lowest empty state another band's, and moved the d states' centre up by up to 0.4 eV and the anion's p down by up to 0.6 in the five where those were compared, while another choice of orbitals often changes a share by 10 to 60% of itself."}, "notes": ["Our DFT code projects the states on free atoms' orbitals, made orthogonal by Löwdin's method, and our own script averages over energy, so counts and shares are approximate.", "A shell's centre is the mean energy of the middle 80% of its filled states, over all its element's atoms, and its marks are the means around their 10% and 90% points. Its count includes its share of the bonds, so a formally empty shell has one too.", "What a shell has below the lowest energy that is counted, as in the 2s bands of N, O and F, is left out, so its count can be short.", "Energies are from the valence-band top, and states are counted down to −12 eV, or −17 for Pb 6s. A shell may have gaps between its marks, so its centre is a mean and needn't be a level. Weight in a distant band can pull a mark far out, and the centre too.", "The U lowers the filled states of the shell that it acts on and raises the empty ones, so these figures depend on its size.", "The shares of the highest filled and the lowest empty state are means over any states that are degenerate with them. Those within 0.3 eV can differ, since a flatter band nearby can outweigh that state.", "The rest of the states lies in shells that aren't named, such as most elements' outer s, or in no orbital, as between the atoms. Most metals' empty p shells aren't projected on, so their neighbours' counts and shares take in part of that weight.", "These states are calculated without spin–orbit coupling, which would split Pb 6p.", "The remaining notes are on the crystal's structure and ground state.", "In our tests on oxides, the gap in r²SCAN with a U missed measured ones by 0.5 eV on average, and was about as often too wide as too narrow.", "r²SCAN+U+rVV10 can choose the wrong magnetic order, or give one to a crystal that really has none."], "values": {"filled_shells": {"Pb 6s": {"electrons_per_atom": 1.8, "centre_eV": -5.66, "lower_mark_eV": -8.1, "upper_mark_eV": -0.7}, "Pb 6p": {"electrons_per_atom": 0.9, "centre_eV": -3.52, "lower_mark_eV": -6.1, "upper_mark_eV": -1.2}, "Mn 3d": {"electrons_per_atom": 4.8, "centre_eV": -4.4, "lower_mark_eV": -6.4, "upper_mark_eV": -1.8}, "O 2p": {"electrons_per_atom": 4.9, "centre_eV": -3.37, "lower_mark_eV": -6.0, "upper_mark_eV": -1.1}}, "shares_within_0.3_eV_of_the_valence_band_top_percent": {"O 2p": 64, "Pb 6s": 16, "Mn 3d": 12, "Pb 6p": 4, "the rest": 3}, "shares_within_0.3_eV_of_the_conduction_band_bottom_percent": {"Mn 3d": 48, "O 2p": 28, "Pb 6p": 14, "Pb 6s": 1, "the rest": 9}, "shares_of_the_highest_filled_state_percent": {"O 2p": 74, "Pb 6s": 19, "Pb 6p": 3, "Mn 3d": 2, "the rest": 2}, "shares_of_the_lowest_empty_state_percent": {"Mn 3d": 48, "O 2p": 25, "Pb 6p": 16, "Pb 6s": 1, "the rest": 9}, "other_spins_edge_below_the_valence_band_top_eV": 0.02, "other_spins_edge_above_the_conduction_band_bottom_eV": 0.73, "top_and_bottom_have_opposite_spins": false}, "structure": {"cell": {"a": 12.397, "b": 5.797, "c": 4.986, "beta": 109.56}, "sites": [["Pb", "4i", 0.3003, 0, 0.8361], ["Mn", "2a", 0, 0, 0], ["Mn", "4h", 0, 0.2537, 0.5], ["O", "4i", 0.0842, 0, 0.3987], ["O", "4i", 0.4071, 0, 0.5381], ["O", "8j", 0.0861, 0.2269, 0.89]], "relaxed_in": "r²SCAN+U+rVV10 (U = 1.7 eV on Mn)", "starting_structure": "a calculated one, made by putting other elements into a structure from the Materials Project or the Crystallography Open Database and relaxing it with the learned potential PET-OMat"}, "ground_state": {"method": "r²SCAN+U+rVV10", "program": "our DFT code", "energy_above_hull_meV_per_atom": 0, "magnetic_order": "ferromagnetic"}, "run_times": {"this_property": ["Our DFT code, r²SCAN+U+rVV10 single point with density of states (13 atoms, 150 k-points, 1,452-point k-mesh for the density of states, spin-polarised): 92 s on 16 vCPUs (Intel Xeon)."]}}